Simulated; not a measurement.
{"formula": "RbCrP2SeS6", "space_group": "C2", "property": "effective masses", "method": {"name": "r²SCAN+rVV10 without spin–orbit coupling or phonons, as the bare bands' conductivity masses, averaged over each edge's carriers at 300 K", "program": "The DFT code and BoltzTraP2 26.3.1"}, "notes": ["A carrier's mass is the harmonic mean over directions.", "The distance to the next band is the least at one k-point, among the states within 0.1 eV of the edge.", "The moments are held in their order, which a real crystal may have lost at 300 K. Another order, even of nearly the same energy, can halve or double a heavy mass.", "The remaining notes are on the crystal's structure and ground state.", "Without a U, the gap in r²SCAN+rVV10 of a compound with moments on an open d shell can be several times too narrow.", "r²SCAN+rVV10 can choose the wrong magnetic order, or give one to a crystal that really has none."], "caution": "Some of these results are doubtful; see the notes after them.", "values": {"electron_mass_mₑ": 4.9, "electron_masses_by_direction_mₑ": {"along b": 2.2, "at 9° from [101]": 10, "at 8° from [10−1]": 19}, "electron_density_of_states_mass_mₑ": 7.5, "effective_density_of_conduction_states_at_300_K_per_cm3": 5.1e+20, "distance_to_the_next_conduction_band_of_its_spin_eV": 0.05, "hole_mass_mₑ": 4.3, "hole_masses_by_direction_mₑ": {"along b": 3.0, "at 2° from a": 3.1, "at 2° from the normal to the ab plane": 30}, "hole_density_of_states_mass_mₑ": 6.4, "effective_density_of_valence_states_at_300_K_per_cm3": 4.1e+20, "distance_to_the_next_valence_band_of_its_spin_eV": 0.05}, "structure": {"cell": {"a": 8.735, "b": 9.525, "c": 6.526, "beta": 97.03}, "sites": [["Rb", "2a", 0, 0, 0], ["Cr", "2b", 0, 0.6174, 0.5], ["P", "4c", 0.206, 0.2689, 0.5805], ["Se", "2b", 0, 0.122, 0.5], ["S", "4c", 0.1436, 0.444, 0.7221], ["S", "4c", 0.1556, 0.6465, 0.2207], ["S", "4c", 0.1787, 0.7893, 0.6683]], "relaxed_in": "r²SCAN+rVV10", "starting_structure": "a calculated one from the Open Quantum Materials Database"}, "ground_state": {"method": "r²SCAN+rVV10", "program": "dft", "energy_above_hull_meV_per_atom": 1, "magnetic_order": "antiferromagnetic"}, "notes_on_the_results": {"notes": ["HSE06 puts a band edge in another valley, so the masses may differ from these.", "The magnetic cell is twice as large as the crystal's primitive cell. That folds the bands, so the next band can be the same one, brought from another wavevector."], "on_the_method": {"known_error": "We have no test on magnets or on bands as narrow as its electrons' and holes', whose masses depend strongly on the functional, and whose real carriers often hop as small polarons."}}, "run_times": {"this_property": ["r²SCAN+rVV10 single point with band energies, 5 runs (22 atoms, 75 k-points, spin-polarised): from 32 s (bands at 32 k-points) to 3.3 min (bands at 320 k-points) on 16 vCPUs (AMD EPYC), summing to 11 min.", "BoltzTraP2, band interpolation and Boltzmann transport (22 atoms, 18 bands, 431 irreducible k-points): 6 s on 4 vCPUs (AMD EPYC).", "Together these used 2.9 vCPU-hours."]}}